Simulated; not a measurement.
{"formula": "BiSiSe3", "space_group": "R-3", "property": "point defect", "of": {"defect": "Bi vacancy"}, "method": {"name": "r²SCAN+rVV10 supercell at one k-point, searched from several starting structures in PBEsol, corrected for its size, and set against HSE06's band edges", "program": "VASP 6.6.1, with our DFT code for the band edges and the permittivity, and pydefect 0.10.1 for the correction"}, "notes": ["Charges from +3 to −3 were calculated, in a supercell of 50 atoms whose images lie 10.4 Å apart. There, at one mean-value k-point, away from Γ, VASP relaxed 18 defect structures with PBEsol, and then, with r²SCAN+rVV10, the best at each charge that the defect held. A relaxation stops, often at its first step in the second functional, once it is predicted to gain under 4 meV more in the first or 8 meV in the second, and that gain is counted. One that runs out of steps may have up to 50 meV left. The size correction (after Kumagai and Oba) uses a static permittivity of 7 to 29 by axis.", "Two or more of the vacancy's holes can bond the anions around it in many ways, and the search began from few of those. In our tests on cations' vacancies a wider one lowered some states by over 1 eV, and changed the stable charges of 25 of 38, mostly by adding a positive one low in the gap. So at the charges that hold that many holes the energy may be too high, and a stable charge or a level may be missing or wrong. Whether a charge more positive than −1 is stable isn't known, since that turns on an energy that this method can't give.", "The remaining notes are on the crystal's structure and ground state.", "The ground state's two gaps alone don't show whether spin–orbit coupling has inverted the bands.", "Without spin–orbit coupling, the gap in r²SCAN+rVV10 of a compound of Pb, Bi or Po can be far wider than the real one, as it is in PbTe and Bi₂Te₃.", "With spin–orbit coupling a gap in r²SCAN+rVV10 is usually too narrow, unless the bands are inverted, so it needn't be nearer the real one than the gap without."], "caution": "Some of these results are doubtful; see the notes after them.", "structure": {"cell": {"a": 6.797, "c": 20.546}, "sites": [["Bi", "6c", 0, 0, 0.1671], ["Si", "6c", 0, 0, 0.4442], ["Se", "18f", 0.0018, 0.3207, 0.5908]], "relaxed_in": "r²SCAN+rVV10", "starting_structure": "a guess, made by putting other elements into another crystal's structure, and relaxing or resizing it with learned potentials"}, "values": {"host_band_gap_eV": 1.3, "stable_charges": [-1, -3], "further_charges_may_be_stable": true, "transition_levels": [{"charges": "-1/-3", "above_valence_band_eV": null, "below_conduction_band_eV": null}], "formation_energy_with_fermi_level_at_valence_band_top_eV": {"-1": null, "-3": 2.68}, "formation_energy_with_fermi_level_in_mid_gap_eV": 0.73, "growth_for_these_energies": {"favours_the_defect": "most", "chemical_potentials_from_elements_at_0_K_eV": {"Bi": -0.43}, "in_equilibrium_with": ["solid Bi₂Se₃ from the Materials Project", "solid SiSe₂ (structure by analogy)"]}, "opposite_growth": {"chemical_potentials_from_elements_at_0_K_eV": {"Bi": 0.0}, "in_equilibrium_with": ["elemental Bi"], "adds_to_formation_energy_eV": 0.43}}, "ground_state": {"method": "r²SCAN+rVV10", "program": "our DFT code", "energy_above_hull_meV_per_atom": 0, "magnetic_order": "none"}, "notes_on_the_results": {"notes": ["Aligned by the mean electrostatic potential, HSE06's valence-band top lies 0.16 eV below r²SCAN+rVV10's, and its conduction-band bottom 0.10 eV above r²SCAN+rVV10's, whose gap is 1.04 eV with the supercell's settings. These values leave out spin–orbit coupling, which narrows the ground state's gap by 0.52 eV. Unless it is said below, a deep level stays put while those edges move, so its depth changes by that edge's shift.", "The level (−1/−3) isn't given: a further hole may well be held like the one before it, but this method can't show how deeply. It isn't known whether the defect can turn positive.", "At a charge of −3, its 6 nearest Se (at first 2.97 Å away) move about 0.05 Å inwards.", "These further numbers aren't settled. A state at a charge of 0 isn't counted, since some of the charge is in a band. A state at a charge of −1 isn't counted, since this method can't put a further, loosely held hole on the same footing as the trapped first one. If they are counted, then by r²SCAN+rVV10's own states, at 0, −1, −2 and −3, without the trapped one, (0/−1) lies 0.38 eV inside the valence band, and (−1/−2) lies 0.25 eV inside the valence band. A carrier in a wide orbital is counted from its band edge there, and moves with it from r²SCAN to HSE06. The energy of so spread a hole depends on the cell. At its one k-point, the perfect crystal's highest filled level lies 0.49 eV below the valence-band top. The distortion that traps the hole costs 0.40 eV, so that its light would peak at 0.86 eV.", "These numbers aren't settled, and are only for information. With the Fermi level at the valence-band top, the formation energy came out at 2.54 eV or less at a charge of 0 and 2.56 eV or less at −1. A bound isn't a run's energy, but that of the next charge with a weakly bound carrier added.", "With the Fermi level at the valence-band top, the formation energy is 2.65 eV at a charge of −2. By these runs that charge is never stable.", "With the Fermi level less than 0.41 eV below the conduction-band bottom its energy is below zero, so it would form until it had pushed the Fermi level back.", "The size correction reaches 1.6 eV, so the energy at a charge of −3 is less sure."], "on_the_method": {"known_error": "This sort of defect wasn't checked systematically, but donors' levels deeper than 0.1 eV were 0.4 eV from measured ones on average, and anion vacancies' 0.6 eV; formation energies were 0.5 eV off for Schottky and Frenkel pairs, nearly all in halides, and a like calculation of neutral oxygen vacancies was 0.8 eV off."}}, "run_times": {"this_property": ["Our DFT code, r²SCAN single point, 2 runs (10 atoms): 10 s (50 k-points) and 22 s (196 k-points) on 4 vCPUs (Intel Xeon).", "Our DFT code, r²SCAN single point with band energies, 2 runs (10 atoms, 50 k-points): 9 s (bands at 3 k-points) and 19 s (bands at 36 k-points) on 4 vCPUs.", "Our DFT code, HSE06 single point with band energies (10 atoms, 4×4×4 k-mesh, bands at 1 k-point): 2.0 min on 16 vCPUs (Intel Xeon).", "Our DFT code, r²SCAN single point with band energies (10 atoms, 81 k-points, bands at 4 k-points): 10 s on 4 vCPUs (Intel Xeon).", "Our DFT code, r²SCAN DFPT Γ-point phonons, permittivity and Born charges with their ground state (10 atoms, 98 k-points, further k-points of its own for the field's response): 97 s on 16 vCPUs (Intel Xeon).", "pydefect, finite-size charge corrections, 25 runs: 2 to 6 s each on 4 vCPUs, summing to 79 s.", "Its runs, timed or not, include those on the perfect crystal, and any on an element, but not those behind its hull of competing phases."]}}